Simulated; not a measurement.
{"molecule": "HfCp2(OMe)", "what": "The cross section and rate for the ionisation of bis(cyclopentadienyl)(methoxo)hafnium by electrons, with its polarisability, in the gas", "formula": "C11H13HfO", "ligands": {"Cp": "cyclopentadienyl", "OMe": "methoxo"}, "about": "Each species is calculated as one molecule in vacuum, in its lowest form found. Molecules are chosen to fill series, and some have never been made.", "series": ["The ions of Hf(OMe)X2, in the gas", "The ions of HfCp2X, in the gas", "The ions of HfCpₙ(OMe), in the gas", "The ions of HfCp₃₋ₙ(OMe)ₙ, in the gas", "The ions of HfCp2(OMe)ₙ, in the gas"], "method": {"structure": "The lowest form found of the neutral, a doublet, from starts that the learned potential OrbMol-v2 proposed. It was relaxed in ωB97X-D3(BJ), in PySCF.", "cross_section": "The binary-encounter-Bethe (BEB) model of Kim and Rudd (Phys. Rev. A 50, 3954), a formula with no fitted constant, on the binding and kinetic energies of Hartree–Fock orbitals from PySCF 2.15.1. Those are in def2-TZVP. The level with the largest share (99%) of the orbital that ωB97X-D3(BJ)'s ion lacks is moved to ωB97M-V's vertical ionisation energy, as is any that lies above that, and the others keep Hartree–Fock's energies, which are often too deep. The rates depend strongly on those levels, so they're rougher than the peak. It's the total over all the ions that a collision gives, but leaves out excitation followed by autoionisation. Orbitals of like energies are listed together. Atoms beyond Ne have that basis uncontracted, and SBKJC core potentials, after Huo and Kim (Chem. Phys. Lett. 319, 576). Ionisation from those cores is left out.", "on_G₀W₀'s_levels": "The same sum, on ωB97X-D3(BJ)'s orbitals in that basis, with their binding energies from PySCF's G₀W₀ (density-fitted, by analytic continuation), and with no level moved. Each estimates a band of the photoelectron spectrum, without spin–orbit coupling, though beyond about 20 eV a real band often breaks up into satellites. Levels that DFT puts deeper than 40 eV only keep DFT's energies, and are marked so. A level's make-up is Löwdin's, in the free atoms' orbitals. Each spin has levels of its own, which only roughly stand for the ion's multiplets.", "dipole_and_polarisability": "ωB97M-V without its VV10 term, in PySCF, with all electrons in x2c-TZVPPall and diffuse functions. The polarisability is the electronic part alone, from the dipole in small static fields."}, "checks_against_measurements": ["On 1 measured peak cross section of a transition metal's compound, BEB on Hartree–Fock's levels is off by 0.30 Å² (2.0%), but that is too few to judge. BEB on G₀W₀'s levels is off by 9.7%.", "The rates, and the cross sections away from the peak, aren't checked.", "On 23 measured first photoelectron bands of transition metals' compounds (mostly closed shells), G₀W₀ is off by a mean of 0.25 eV (2.6%) and at most 0.7 eV, which passes the limit of 5% that was set beforehand. Their deeper levels aren't checked.", "On 16 measured polarisabilities (of hydrides, halides, three metallocenes and OsO4), ωB97M-V is off by a mean of 0.31 Å³ (3.6%), which passes the limit of 6% that was set beforehand, as do its trends. It had no case like this one, so this counts as unchecked."], "vertical_ionisation_energy_eV": {"ωB97M-V": 5.46, "PBE0-D3(BJ)": 5.5, "r²SCAN-D4": 5.59, "B2GP-PLYP-D3(BJ)": 5.42}, "Hartree–Fock_orbitals_[binding_eV,kinetic_eV,electrons]": [[6.2, 27.6, 1, "moved to the ionisation energy"], [8.5, 33.9, 2], [9.1, 28.4, 2], [9.4, 29.0, 3], [9.7, 28.8, 1], [11.2, 49.9, 2], [11.6, 48.3, 2], [13.9, 28.0, 2], [14.4, 36.6, 8], [15.0, 34.1, 8], [15.3, 30.6, 2], [16.0, 40.7, 2], [16.1, 33.0, 2], [16.5, 39.7, 2], [19.3, 25.9, 4], [20.2, 35.5, 8], [24.0, 43.2, 2], [26.2, 41.2, 8], [31.9, 38.8, 4], [34.7, 70.0, 2], [42.4, 44.0, 1], [43.9, 42.5, 5], [80.0, 33.0, 2], [305.8, 435.9, 22], [557.9, 794.4, 2]], "BEB_cross_section_Å²": {"8 eV": 0.767, "10 eV": 1.88, "12 eV": 3.72, "15 eV": 6.56, "20 eV": 12.6, "30 eV": 21.6, "50 eV": 29.1, "70 eV": 30.7, "100 eV": 29.8, "200 eV": 23.6, "500 eV": 13.9, "1000 eV": 8.41}, "its_peak": {"eV": 73, "Å²": 30.7}, "BEB_rate_coefficient_for_Maxwellian_electrons_m³_per_s": {"kT = 2 eV": {"value": 2.6e-15, "with_the_methods'_highest_and_lowest_ionisation_energies": [2.4e-15, 2.6e-15]}, "kT = 3 eV": {"value": 1.2e-14, "with_the_methods'_highest_and_lowest_ionisation_energies": [1.2e-14, 1.2e-14]}, "kT = 5 eV": {"value": 5.5e-14, "with_the_methods'_highest_and_lowest_ionisation_energies": [5.4e-14, 5.5e-14]}, "kT = 10 eV": {"value": 2.3e-13, "with_the_methods'_highest_and_lowest_ionisation_energies": [2.3e-13, 2.3e-13]}}, "on_G₀W₀'s_levels": {"G₀W₀_levels_[binding_eV,kinetic_eV,electrons,make-up]": [[5.4, 28.0, 1, "72% Hf 5d"], [8.2, 39.6, 2, "74% C 2p"], [8.8, 30.1, 2, "94% C 2p"], [9.1, 30.9, 3, "83% C 2p"], [9.3, 30.9, 1, "86% C 2p"], [10.0, 51.8, 2, "66% O 2p"], [10.3, 47.0, 2, "50% O 2p, 24% C 2p"], [12.8, 32.0, 2, "85% C 2p"], [13.0, 36.5, 8, "79% C 2p"], [13.6, 35.2, 10, "69% C 2p, 21% H 1s"], [14.8, 34.3, 3, "48% C 2p, 24% O 2p"], [14.9, 32.1, 1, "50% C 2p, 25% H 1s"], [14.9, 39.7, 2, "46% C 2p, 32% O 2p"], [17.4, 26.4, 4, "56% C 2p, 30% H 1s"], [17.9, 36.3, 8, "48% C 2p, 25% C 2s"], [21.3, 45.2, 2, "35% C 2s, 32% H 1s"], [22.4, 41.9, 8, "54% C 2s, 29% C 2p"], [26.8, 39.4, 4, "62% C 2s, 23% C 2p"], [29.3, 70.2, 2, "61% O 2s"], [38.6, 42.9, 2, "96% Hf 5p"], [39.2, 42.8, 2, "96% Hf 5p"], [40.1, 42.5, 2, "94% Hf 5p", "DFT's"], [71.9, 33.5, 2, "96% Hf 5s", "DFT's"], [279.8, 435.4, 22, "99% C 1s", "DFT's"], [521.9, 793.8, 2, "100% O 1s", "DFT's"]], "BEB_cross_section_Å²": {"8 eV": 0.822, "10 eV": 2.13, "12 eV": 4.27, "15 eV": 8.13, "20 eV": 15.4, "30 eV": 25.7, "50 eV": 33.7, "70 eV": 35.2, "100 eV": 33.9, "200 eV": 26.6, "500 eV": 15.5, "1000 eV": 9.37}, "its_peak": {"eV": 70, "Å²": 35.2}, "BEB_rate_coefficient_for_Maxwellian_electrons_m³_per_s": {"kT = 2 eV": 3e-15, "kT = 3 eV": 1.4e-14, "kT = 5 eV": 6.6e-14, "kT = 10 eV": 2.8e-13}, "agreement": "Its first level, at 5.36 eV, is 2% below ωB97M-V's vertical ionisation energy without its spin–orbit shift. Its peak is 15% above that on Hartree–Fock's levels, and its rate at kT = 3 eV is 18% above theirs."}, "in_ωB97M-V": {"dipole_moment_D": 0.68, "mean_polarisability_Å³": 23.7}, "atoms_in_ωB97X-D3(BJ)_Å": "Hf 0.000 0.000 0.000; C 0.032 -1.265 2.174; C 1.341 -1.313 1.616; C 1.857 0.013 1.630; C 0.856 0.880 2.150; C -0.264 0.074 2.500; H -0.643 -2.114 2.285; H 1.873 -2.210 1.301; H 2.848 0.314 1.294; H 0.953 1.953 2.316; H -1.208 0.439 2.906; C -0.157 0.534 -2.391; C 0.336 1.711 -1.762; C 1.652 1.430 -1.299; C 1.958 0.090 -1.618; C 0.836 -0.480 -2.282; H -1.145 0.413 -2.832; H -0.180 2.668 -1.688; H 2.301 2.127 -0.769; H 2.885 -0.431 -1.377; H 0.771 -1.492 -2.679; C -3.119 -0.798 0.459; O -1.912 -0.394 -0.101; H -3.882 -0.004 0.368; H -3.509 -1.698 -0.051; H -3.012 -1.041 1.536", "run_times": ["ωB97X-D3(BJ) relaxations of a neutral species, with its vibrations, and its single points in four functionals and with spin–orbit coupling, and its ions at that structure, its Hartree–Fock orbitals and its dipole in small fields, in PySCF (26 atoms): 3,179 s on 16 vCPUs (Intel Xeon).", "ωB97X-D3(BJ) single points of a neutral and its cation, with the neutral's Hartree–Fock orbitals and G0W0 levels, in PySCF (26 atoms): 1,060 s on 16 vCPUs (AMD EPYC)."]}